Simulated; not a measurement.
{"title": "Dissociative adsorption, on bare rutile TiO₂(110): H₂O dissociates at a bond to H", "sort": "dissociative adsorption", "process": "Steps of this sort occur in chemical vapour and atomic layer deposition. These molecules and this surface are one of many combinations that were calculated for comparison, and need not be a working process.", "equation": "H₂O → OH* + H*", "notation": "A star marks what is bound to the surface.", "surface": "bare rutile TiO₂(110)", "molecules": ["H₂O, water"], "series": [{"series": "on several surfaces: H₂O dissociates at a bond to H", "what_changes": "the surface", "here": "bare rutile TiO₂(110)"}, {"series": "on bare rutile TiO₂(110): HY dissociates at a bond to H", "what_changes": "the molecule HY", "here": "H₂O"}], "method": {"slab": "The slab was cut from the bulk crystal, with 3 trilayers, of which the lowest is held. Its back has split water, which stands in for the crystal below. The cell has r²SCAN+rVV10's own lattice constants. Binding on this face swings with the number of layers. On the bare slab, split water is bound about 0.1 eV (8%) more strongly than the mean for six and seven layers, and NH₃ within 2% of it. The slab's highest filled level lies in its lower half, about 0.3 eV inside the upper half's gap. For this record DFT relaxed all but the 54 held atoms of the slab's 126 (Ti₃₆H₁₂O₇₈), in a periodic cell of 10.97 by 10.97 Å at 72° (1.15 nm²) that is 25 Å high.", "dft": "Plane-wave PAW DFT in our DFT code, with a cutoff of 540 eV (around which the plane waves fade out), a 2×2 mesh of k-points shifted from Γ by 0.5 and 0.5 of a step, Gaussian smearing of 0.01 eV and a dipole correction. Each gas is one molecule in a box, at the same cutoff. Structures were converged on r²SCAN+rVV10's own forces, to 0.03 eV/Å unless a doubt says otherwise, by our optimiser, in which a learned potential only chooses the next point. Each energy is then a single point with a search for lower electronic states, magnetic ones included. The values in HSE06-D3(BJ), rev-vdW-DF2, RPBE and ωB97M-V are such single points on r²SCAN+rVV10's structures, and not those methods' own minima or saddles. RPBE has no dispersion term, so can put a state that dispersion binds, as it does a large adsorbed molecule, far too high.", "search": "Paths were searched with the potential PET-MAD (PET-MAD-S 1.6, learned from r²SCAN without spin), with D3(BJ) added. From 2 choices of reacting atoms it relaxed 190 poses with the bonds half made, tried to climb from 4 of them to saddles, and drove the bonds from 20 other starts, and found 24 paths, repeats included. The choices were of these sorts: with the molecule's H brought to an O atom bonded to two Ti, and its O to a Ti atom bonded to five O; with the molecule's H brought to an O atom bonded to three Ti, and its O to a Ti atom bonded to five O, across the bond between those. A second learned potential made 121 further searches for saddles and relaxed 200 poses of the adsorbed gas. 3 of the lowest paths were then tried in DFT. The record gives one that runs downhill from the gas if there is one, and otherwise the lowest, preferring those without side reactions. Each saddle has a negative curvature in DFT, and was followed down on both sides. A lower path, or another reaction altogether, may exist. Any barrier between the gas and the path's start wasn't searched for in DFT.", "zero_point_terms": "They are harmonic, from the vibrations of 12 atoms at and around the reacting bonds, with all the others held. Each is for r²SCAN+rVV10's own states, and needn't suit a method whose value is between others.", "warnings": "The optimiser's points go through the program's interface for dynamics, which can warn of a trajectory's energy whenever the search jumps to an unrelated structure. A real change of electronic state at a given structure shows against its single point, and is then listed as a doubt."}, "known_errors": ["This sort of step missed our check against measurements. Against 2 measured activation energies of water's and methanol's sticking on Si(001), with zero-point terms added, r²SCAN+rVV10 was off by 0.45 eV on average (123% of their mean size), and too low in each. On the same structures the error was 0.27 eV (74%) in HSE06-D3(BJ), 0.33 eV (92%) in rev-vdW-DF2, 0.15 eV (40%) in RPBE. An apparent activation energy of sticking is only a rough measure of the saddle's energy from the gas. No precursor was checked.", "In 97 random steps of this kind, searched with one potential, a second search with twice the tries found a path more than 0.1 eV lower, or one with no barrier, in 16, where barriers averaged 0.9 eV. Three slower ones hadn't ended, and neither search can find a mechanism that wasn't among its routes.", "On our structures, mostly of non-metals, VASP's single points repeated 133 of r²SCAN+rVV10's barriers to 0.008 eV on average (1% of their mean size), and 159 reaction energies to 0.012 eV (1%). A finer k-mesh moved such values by under 0.01 eV on average (under 1%), and by 0.17 eV at most.", "Energies are electronic ones, extrapolated to no smearing, with no zero-point, thermal or entropy terms and no spin–orbit coupling. They hold for this slab and coverage, and the slab's size wasn't varied for this case."], "reacting_bonds": {"site_and_mechanism": "with the molecule's H brought to an O atom bonded to two Ti, and its O to a Ti atom bonded to five O", "bonds_to_form": ["H128–O121", "O127–Ti100"], "bonds_to_break": ["H128–O127"]}, "outcome": "One saddle was found on the path.", "values": [{"quantity": "barrier", "definition": "The energy of the saddle less that of the path's start.", "eV": {"r²SCAN+rVV10": 0.21, "HSE06-D3(BJ)": 0.22, "rev-vdW-DF2": 0.2, "RPBE": 0.3, "ωB97M-V": 0.3}, "agreement": "The slab's 4 methods with dispersion span 0.10 eV, or 48% of r²SCAN+rVV10's value.", "zero_point_term_to_add_eV": {"r²SCAN+rVV10": -0.13}}, {"quantity": "saddle's energy from the gas", "definition": "The energy of the saddle less that of the reactants apart. It's negative where the saddle lies below the gas's level.", "eV": {"r²SCAN+rVV10": -0.92, "HSE06-D3(BJ)": -0.84, "rev-vdW-DF2": -0.77, "RPBE": -0.1, "ωB97M-V": -0.8}, "agreement": "The slab's 4 methods with dispersion agree on the sign, and span 0.15 eV, or 16% of r²SCAN+rVV10's value. RPBE, without dispersion, has the same sign as r²SCAN+rVV10.", "zero_point_term_to_add_eV": {"r²SCAN+rVV10": -0.02}}, {"quantity": "reverse barrier", "definition": "The energy of the saddle less that of the path's end.", "eV": {"r²SCAN+rVV10": 0.32, "HSE06-D3(BJ)": 0.38, "rev-vdW-DF2": 0.28, "RPBE": 0.41, "ωB97M-V": 0.52}, "agreement": "The slab's 4 methods with dispersion span 0.24 eV, or 75% of r²SCAN+rVV10's value.", "zero_point_term_to_add_eV": {"r²SCAN+rVV10": -0.06}}, {"quantity": "adsorption energy", "definition": "The energy of the path's start less that of the reactants apart. It's negative where the gas binds, before it reacts. Only places near the reacting sites were searched.", "eV": {"r²SCAN+rVV10": -1.13, "HSE06-D3(BJ)": -1.06, "rev-vdW-DF2": -0.97, "RPBE": -0.4, "ωB97M-V": -1.1}, "agreement": "The slab's 4 methods with dispersion agree on the sign, and span 0.16 eV, or 14% of r²SCAN+rVV10's value. RPBE, without dispersion, has the same sign as r²SCAN+rVV10.", "zero_point_term_to_add_eV": {"r²SCAN+rVV10": 0.11}}, {"quantity": "reaction energy", "definition": "The energy of the path's end less that of the reactants apart. It's negative where the step releases energy. The product is the minimum in which this path ends, and may not be the lowest.", "eV": {"r²SCAN+rVV10": -1.24, "HSE06-D3(BJ)": -1.22, "rev-vdW-DF2": -1.05, "RPBE": -0.51, "ωB97M-V": -1.32}, "agreement": "The slab's 4 methods with dispersion agree on the sign, and span 0.27 eV, or 22% of r²SCAN+rVV10's value. RPBE, without dispersion, has the same sign as r²SCAN+rVV10.", "zero_point_term_to_add_eV": {"r²SCAN+rVV10": 0.05}}], "rate_constants": {"about": "log₁₀ of rates in s⁻¹ over one saddle at one site, by harmonic transition-state theory. Each takes its method's energies, and r²SCAN+rVV10's quantum vibrations of the atoms that the zero-point terms cover, with those under 50 cm⁻¹ raised to that. The spread is that of the methods with dispersion. It isn't the whole error, since tunnelling, other paths, anharmonic motion and the other atoms' entropy are left out. None is given where a barrier is too low for the theory, or from a molecule that the method binds by under 3kT. They haven't been checked against measurements, and aren't rates of growth or etching.", "tables": [{"of": "From the path's start over the saddle. The molecule can desorb instead, so this doesn't rank gases by how readily they react.", "rates": [{"celsius": 100, "log10_per_second": {"r²SCAN+rVV10": 11.3, "HSE06-D3(BJ)": 11.1, "rev-vdW-DF2": 11.3, "RPBE": 10.0, "ωB97M-V": 10.0}, "spread_in_decades": 1.3}, {"celsius": 200, "log10_per_second": {"r²SCAN+rVV10": 11.5, "HSE06-D3(BJ)": 11.4, "rev-vdW-DF2": 11.6, "RPBE": 10.5, "ωB97M-V": 10.5}, "spread_in_decades": 1.1}, {"celsius": 300, "log10_per_second": {"r²SCAN+rVV10": 11.7, "HSE06-D3(BJ)": 11.6, "rev-vdW-DF2": 11.7, "RPBE": 10.9, "ωB97M-V": 10.9}, "spread_in_decades": 0.8}, {"celsius": 400, "log10_per_second": {"r²SCAN+rVV10": 11.8, "HSE06-D3(BJ)": 11.7, "rev-vdW-DF2": 11.8, "RPBE": 11.1, "ωB97M-V": 11.1}, "spread_in_decades": 0.7}]}, {"of": "Backwards from the path's end over the saddle.", "rates": [{"celsius": 100, "log10_per_second": {"r²SCAN+rVV10": 8.5, "HSE06-D3(BJ)": 7.6, "rev-vdW-DF2": 9.0, "RPBE": 7.3, "ωB97M-V": 5.8}, "spread_in_decades": 3.2}, {"celsius": 200, "log10_per_second": {"r²SCAN+rVV10": 9.1, "HSE06-D3(BJ)": 8.4, "rev-vdW-DF2": 9.5, "RPBE": 8.2, "ωB97M-V": 7.0}, "spread_in_decades": 2.5}, {"celsius": 300, "log10_per_second": {"r²SCAN+rVV10": 9.6, "HSE06-D3(BJ)": 9.0, "rev-vdW-DF2": 9.9, "RPBE": 8.8, "ωB97M-V": 7.8}, "spread_in_decades": 2.1}, {"celsius": 400, "log10_per_second": {"r²SCAN+rVV10": 9.9, "HSE06-D3(BJ)": 9.4, "rev-vdW-DF2": 10.1, "RPBE": 9.2, "ωB97M-V": 8.4}, "spread_in_decades": 1.7}]}]}, "notes": ["A separate search over sites and conformers found no product of this equation alone that lies more than 0.05 eV below this path's."], "states": {"about": "All of these are r²SCAN+rVV10's, unless a key names another method. An atom's number is its place in the cell, and a bonded neighbour is any atom within about 1.3 times the sum of the covalent radii, which at a saddle can be a mere contact. Energies count from the surface before the step, with any arriving gas far away. An imaginary wavenumber is from DFT's curvature along a direction that the optimiser's model gave, so its size is a lower limit. Stiff vibrations are the harmonic ones above 1300 cm⁻¹, of the atoms around the reacting bonds alone. A slab's gap and edges are those of the whole thin slab at its k-points, surface states and underside included, so they aren't the material's own. Those points omit Γ, so they can overstate even the slab's gap, and serve only to compare states. Where a molecule has no bound empty level, its LUMO is a state of its box. The dipole is the whole cell's, and is positive where its positive end is on top.", "in_order": [{"state": "the surface before the step", "is": "a minimum", "bonded_neighbours_Å": {"Ti100": "O88 1.80, O112 1.94, O115 1.94, O111 1.94, O120 1.94", "O121": "Ti108 1.82, Ti103 1.82"}, "bader_charges_e": {"Ti100": 2.33, "O121": -1.04}, "gap_eV": {"r²SCAN+rVV10": 2.38, "HSE06-D3(BJ)": 3.51}, "band_edges_from_the_vacuum_eV": {"r²SCAN+rVV10": {"highest_filled": -7.6, "lowest_empty": -5.22}, "HSE06-D3(BJ)": {"highest_filled": -8.33, "lowest_empty": -4.82}}, "dipole_e_Å": -0.52}, {"state": "the arriving gas", "is": "a molecule of H₂O", "lengths_Å": {"H128–O127": 0.96}, "stiff_vibrations_per_cm": [1642, 3811, 3913], "bonded_neighbours_Å": {"O127": "H128 0.96, H129 0.96", "H128": "O127 0.96"}, "bader_charges_e": {"O127": -1.13, "H128": 0.57}, "homo_lumo_gap_eV": {"r²SCAN+rVV10": 7.22, "HSE06-D3(BJ)": 7.97}}, {"state": "the path's start", "is": "a minimum", "energy_eV": -1.13, "lengths_Å": {"H128–O121": 1.85, "O127–Ti100": 2.19, "H128–O127": 0.99}, "stiff_vibrations_per_cm": [1623, 3353, 3823], "bonded_neighbours_Å": {"Ti100": "O88 1.88, O112 1.92, O111 1.93, O115 1.96, O120 1.99, O127 2.19", "O121": "Ti108 1.85, Ti103 1.85", "O127": "H129 0.96, H128 0.99, Ti100 2.19", "H128": "O127 0.99"}, "bader_charges_e": {"Ti100": 2.37, "O121": -1.11, "O127": -1.2, "H128": 0.64, "sum over the atoms from the gas": 0.05}, "gap_eV": {"r²SCAN+rVV10": 2.38, "HSE06-D3(BJ)": 3.52}, "dipole_e_Å": -0.22}, {"state": "the saddle", "is": "a saddle", "energy_eV": -0.92, "lengths_Å": {"H128–O121": 1.21, "O127–Ti100": 2.01, "H128–O127": 1.23}, "angles_deg": {"O127–H128–O121": 166, "H128–O127–Ti100": 100}, "imaginary_wavenumber_per_cm": 815, "stiff_vibrations_per_cm": [1534, 3812], "bonded_neighbours_Å": {"Ti100": "O112 1.92, O111 1.93, O115 1.97, O88 2.00, O120 2.00, O127 2.01", "O121": "H128 1.21, Ti108 1.93, Ti103 1.93", "O127": "H129 0.96, H128 1.23, Ti100 2.01", "H128": "O121 1.21, O127 1.23"}, "bader_charges_e": {"Ti100": 2.38, "O121": -1.19, "O127": -1.18, "H128": 0.64, "sum over the atoms from the gas": 0.04}, "gap_eV": {"r²SCAN+rVV10": 2.4, "HSE06-D3(BJ)": 3.54}, "dipole_e_Å": -0.34}, {"state": "the path's end", "is": "a minimum", "energy_eV": -1.24, "lengths_Å": {"H128–O121": 0.96, "O127–Ti100": 1.81, "H128–O127": 2.58}, "stiff_vibrations_per_cm": [3787, 3802], "bonded_neighbours_Å": {"Ti100": "O127 1.81, O115 1.96, O120 1.97, O111 1.97, O112 1.97, O88 2.27", "O121": "H128 0.96, Ti108 2.01, Ti103 2.02", "O127": "H129 0.96, Ti100 1.81", "H128": "O121 0.96"}, "bader_charges_e": {"Ti100": 2.37, "O121": -1.24, "O127": -1.13, "H128": 0.62, "sum over the atoms from the gas": 0.1}, "gap_eV": {"r²SCAN+rVV10": 2.42, "HSE06-D3(BJ)": 3.58}, "dipole_e_Å": -0.25, "other_bonds_since_the_reactants": "O88–Ti100 parted"}]}, "structures": {"about": "Positions in Å of the reacting groups and the atoms that hold them, with the vacuum along +z. The slab is periodic in its plane, so two bonded atoms may be printed a cell apart. The minima and saddles are r²SCAN+rVV10's.", "the path's start": "O88 7.15 5.23 12.87; Ti100 7.17 5.22 14.75; Ti103 10.29 3.47 14.98; Ti108 7.88 1.71 14.98; O111 5.26 5.30 15.01; O112 7.65 7.07 14.95; O115 9.13 5.10 14.84; O120 6.67 3.30 14.83; O121 9.00 2.70 16.07; O127 7.51 4.89 16.89; H128 8.06 4.06 16.90; H129 6.75 4.73 17.46", "the saddle": "O88 7.15 5.22 12.87; Ti100 7.19 5.19 14.87; Ti103 10.34 3.48 14.94; Ti108 7.85 1.68 14.93; O111 5.27 5.29 15.03; O112 7.66 7.06 14.97; O115 9.16 5.10 14.77; O120 6.66 3.26 14.75; O121 8.95 2.78 16.07; O127 7.63 4.69 16.76; H128 8.31 3.69 16.56; H129 6.91 4.47 17.36", "the path's end": "O88 7.16 5.22 12.84; Ti100 7.17 5.20 15.11; Ti103 10.37 3.54 14.89; Ti108 7.79 1.66 14.89; O111 5.21 5.32 14.92; O112 7.65 7.11 14.91; O115 9.12 5.10 14.89; O120 6.68 3.31 14.89; O121 9.04 2.64 16.12; O127 7.18 5.18 16.92; H128 8.70 3.10 16.89; H129 6.67 5.80 17.46"}, "run_times": ["search for the step's paths with the learned potential PET-MAD and D3(BJ) (129 atoms): 1,320 s on 16 vCPUs (AMD EPYC).", "first guesses at the step's saddles with the learned potential PET-MAD and D3(BJ) (129 atoms): 293 s on 16 vCPUs (AMD EPYC).", "searches for saddles and their ends with a learned potential, and not DFT, 3 runs (129 atoms): 3 to 34 s each on one shared H100.", "turning groups about their bonds, with no energies: 3 s on 4 vCPUs (AMD EPYC).", "relaxations with a learned potential, and not DFT, 2 runs (129 atoms): 20 to 39 s each on one shared H100.", "checks of the proposed structures with the learned potential PET-MAD and D3(BJ), 2 runs (129 atoms): 22 to 535 s each on 8 vCPUs (AMD EPYC, Intel Xeon).", "r²SCAN+rVV10 relaxation in our DFT code, with the learned potential PET-MAD choosing the steps, 8 runs (126 to 129 atoms): 78 to 337 s each on 16 vCPUs (AMD EPYC, Intel Xeon).", "r²SCAN+rVV10 single point in our DFT code, with a search for lower electronic states, 11 runs (126 to 129 atoms): 179 to 599 s each on 16 vCPUs (AMD EPYC, AMD EPYC 9755, Intel Xeon).", "r²SCAN+rVV10 relaxation of a molecule in our DFT code, with the learned potential PET-MAD choosing the steps (3 atoms): 12 s on 8 vCPUs (AMD EPYC).", "r²SCAN+rVV10 single point of a molecule in our DFT code, with a search for lower electronic states (3 atoms): 15 s on 8 vCPUs (AMD EPYC).", "r²SCAN+rVV10 search for saddles and their ends in our DFT code, with the learned potential PET-MAD choosing the steps (129 atoms): 1,002 s on 16 vCPUs (AMD EPYC).", "search for the lowest product with the learned potential PET-MAD and D3(BJ) (129 atoms): 474 s on 16 vCPUs (AMD EPYC).", "rev-vdW-DF2 single point of a molecule in our DFT code, with a search for lower electronic states (3 atoms): 11 s on 8 vCPUs (AMD EPYC).", "RPBE single point of a molecule in our DFT code, with a search for lower electronic states (3 atoms): 6 s on 8 vCPUs (AMD EPYC).", "HSE06-D3(BJ) single point of a molecule in our DFT code, with a search for lower electronic states (3 atoms): 12 s on 8 vCPUs (AMD EPYC).", "ωB97M-V single point of a molecule in our DFT code, with a search for lower electronic states (3 atoms): 34 s on 8 vCPUs (AMD EPYC).", "rev-vdW-DF2 single point in our DFT code, with a search for lower electronic states (126 atoms): 138 s on 16 vCPUs (Intel Xeon).", "RPBE single point in our DFT code, with a search for lower electronic states (126 atoms): 111 s on 16 vCPUs (Intel Xeon).", "HSE06-D3(BJ) single point in our DFT code, with a search for lower electronic states (126 atoms): 31 s on one H100.", "ωB97M-V single point in our DFT code, with a search for lower electronic states (126 atoms): 69 s on one H100.", "rev-vdW-DF2 single points on 3 structures in our DFT code, with a search for lower electronic states (129 atoms): 951 s on 16 vCPUs (Intel Xeon).", "RPBE single points on 3 structures in our DFT code, with a search for lower electronic states (129 atoms): 738 s on 16 vCPUs (Intel Xeon).", "HSE06-D3(BJ) single points on 3 structures in our DFT code, with a search for lower electronic states (129 atoms): 91 s on one H100.", "ωB97M-V single points on 3 structures in our DFT code, with a search for lower electronic states (129 atoms): 221 s on one H100.", "r²SCAN+rVV10 force constants by finite differences in our DFT code, 4 runs (126 to 129 atoms): 1,076 to 3,771 s each on 16 vCPUs (AMD EPYC, Intel Xeon).", "r²SCAN+rVV10 force constants by finite differences in our DFT code (3 atoms): 35 s on 8 vCPUs (AMD EPYC)."]}